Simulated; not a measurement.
{"formula": "CaSnN2", "space_group": "R-3m", "property": "dielectric response", "method": {"name": "r²SCAN perturbation theory, at 0 K", "program": "dft", "known_error": "In our tests against measurements, in r²SCAN, electronic permittivities of main-group and closed-shell compounds were typically 4% too high (65 crystals), and static ones from 20 to 40 were 16% off (20, mostly measured at room temperature)."}, "notes": ["The indices and the reflectance, at normal incidence, hold well below the gap and above the vibrations, and the polarisability is by Clausius and Mossotti's relation. A single permittivity is a mean over directions, and the single index and the reflectance follow from the mean electronic permittivity. The principal indices are listed lowest first, and the birefringence is their spread.", "Tensors have x along a and y in the plane of a and b, and a Born tensor is that of the atom at its site's listed position, with a row for each direction of the field.", "The listed frequencies are harmonic, at Γ and transverse, with each degenerate set given once. Stability away from Γ wasn't calculated.", "The values leave out spin–orbit coupling.", "The remaining notes are on the crystal's structure and ground state.", "The gap in r²SCAN is typically 20 to 30% too narrow, by our tests."], "caution": "Some of these results are doubtful; see the notes after them.", "values": {"static_permittivity": 20.9, "electronic_permittivity": 6.68, "ionic_permittivity": 14.2, "refractive_index": 2.59, "principal_refractive_indices": [2.454, 2.648, 2.648], "birefringence": 0.194, "reflectance_below_the_gap": 0.195, "electronic_polarisability_Å3_per_formula_unit": 8.16, "static_permittivity_tensor": [[22.2, 0, 0], [0, 22.2, 0], [0, 0, 18.4]], "electronic_permittivity_tensor": [[7.01, 0, 0], [0, 7.01, 0], [0, 0, 6.02]], "born_charges_e": [{"site": "Ca", "mean": 2.53, "tensor": [[2.23, 0, 0], [0, 2.23, 0], [0, 0, 3.14]]}, {"site": "Sn", "mean": 3.93, "tensor": [[4.52, 0, 0], [0, 4.52, 0], [0, 0, 2.75]]}, {"site": "N", "mean": -3.23, "tensor": [[-3.38, 0, 0], [0, -3.38, 0], [0, 0, -2.95]]}], "infrared_active_frequencies_cm-1": [156, 290, 348, 421], "permittivity_that_each_adds": [0.13, 2.65, 9.97, 1.49], "other_optical_frequencies_cm-1": [399, 580], "highest_polar_longitudinal_frequency_cm-1": 621}, "structure": {"cell": {"a": 3.308, "c": 16.536}, "sites": [["Ca", "3a", 0, 0, 0], ["Sn", "3b", 0, 0, 0.5], ["N", "6c", 0, 0, 0.2393]], "relaxed_in": "r²SCAN", "starting_structure": "a calculated one from the Alexandria database"}, "ground_state": {"method": "r²SCAN", "program": "dft", "energy_above_hull_meV_per_atom": 0, "magnetic_order": "none"}, "notes_on_the_results": {"notes": ["The k-mesh may be coarse for the vibrations. It wasn't refined further, since a small error in their forces would change the static permittivity by under 4%.", "Of the 14.2 that the ions add to the mean permittivity, 9.97 comes from the vibration at 348 cm⁻¹ (kinetic energy 84% N), 2.65 from that at 290 cm⁻¹ (73% Ca and 19% N) and 1.49 from that at 421 cm⁻¹ (66% N and 29% Sn). The lowest vibration that adds 0.1 or more is at 156 cm⁻¹ (70% Ca and 29% Sn), and adds 0.13. The polar vibrations' mean frequency, weighted by what each adds and taken over inverse squares, is 334 cm⁻¹.", "The lowest optical vibration's kinetic energy is 70% Ca and 29% Sn, and the highest one's 100% N.", "The structure's symmetry forbids piezoelectricity."]}, "run_times": {"this_property": ["r²SCAN DFPT Γ-point phonons, permittivity and Born charges with their ground state (4 atoms, 256 k-points, further k-points of its own for the field's response): 29 s on 4 vCPUs (AMD EPYC)."]}}